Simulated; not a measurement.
{"formula": "Mn2HfWO8", "space_group": "Cmmm", "property": "shifts of the vibrations at Γ with pressure", "method": {"name": "harmonic modes at Γ, from force constants by displacements in r²SCAN+U, in cells with 2% less and more volume, with the shape and atoms relaxed, in the same magnetic order", "program": "The DFT code, with our own scripts for the modes and their slopes", "known_error": "We haven't tested a magnet's slopes against measurement, but in 14 insulators without moments, half of 62 measured slopes, all under 10 cm⁻¹ per GPa, were met within 0.4."}, "notes": ["A Grüneisen parameter is −d ln ν/d ln V, and a slope is that times the frequency over the bulk modulus, both at zero pressure and 0 K.", "Under 50 cm⁻¹ neither a Grüneisen parameter nor a slope counts as a value, since a small error in the forces can change them much.", "In our tests, two codes' Grüneisen parameters differed by up to 0.15 for lines above 170 cm⁻¹, and mostly by up to 0.4 for those from 90 to 150, and none under 90 was compared. For a line near 90 cm⁻¹ that pressure softens fast, they were −5.9 and −4.4.", "Polar modes are taken at their transverse frequencies.", "The magnetic order lowers the symmetry, and so splits some lines. Their means are given.", "The values leave out spin–orbit coupling.", "The remaining notes are on the crystal's structure and ground state.", "In our tests on oxides, the gap in r²SCAN with a U missed measured ones by 0.5 eV on average, and was about as often too wide as too narrow.", "r²SCAN+U can choose the wrong magnetic order, or give one to a crystal that really has none."], "structure": {"cell": {"a": 6.509, "b": 7.029, "c": 6.022}, "sites": [["Mn", "4k", 0, 0, 0.2491], ["Hf", "2b", 0.5, 0, 0], ["W", "2c", 0.5, 0, 0.5], ["O", "4g", 0.1848, 0, 0], ["O", "4h", 0.1973, 0, 0.5], ["O", "8n", 0, 0.3162, 0.2687]], "relaxed_in": "r²SCAN+U (U = 1.7 eV on Mn and 3 eV on W)", "starting_structure": "a calculated one from the Alexandria database"}, "values": {"highest_mode_slope_cm-1_per_GPa": 3.1, "highest_mode_gruneisen_parameter": 0.53, "least_gruneisen_parameter_of_modes_from_50_cm-1": -3.9, "modes": [{"frequency_cm-1": 48, "symmetry": "B2u", "allowed_in": "infrared", "gruneisen_parameter": null, "slope_cm-1_per_GPa": null, "kinetic_energy_and_motion": "Hf 62%, W 33%"}, {"frequency_cm-1": 119, "symmetry": "B1u", "allowed_in": "infrared", "gruneisen_parameter": 0.3, "slope_cm-1_per_GPa": 0.3, "kinetic_energy_and_motion": "Mn 45%, Hf 27%, O 19%"}, {"frequency_cm-1": 124, "symmetry": "B1g", "allowed_in": "Raman", "gruneisen_parameter": -3.9, "slope_cm-1_per_GPa": -3.4, "kinetic_energy_and_motion": "O 100%"}, {"frequency_cm-1": 132, "symmetry": "B3u", "allowed_in": "infrared", "gruneisen_parameter": 1.6, "slope_cm-1_per_GPa": 1.4, "kinetic_energy_and_motion": "W 52%, Hf 47%"}, {"frequency_cm-1": 171, "symmetry": "B3g", "allowed_in": "Raman", "gruneisen_parameter": 5.95, "slope_cm-1_per_GPa": 7.3, "kinetic_energy_and_motion": "Mn 100%"}, {"frequency_cm-1": 184, "symmetry": "B2u", "allowed_in": "infrared", "gruneisen_parameter": 6.8, "slope_cm-1_per_GPa": 8.9, "kinetic_energy_and_motion": "Mn 60%, W 19%, O 19%; stretches Mn–O"}, {"frequency_cm-1": 210, "symmetry": "B3u", "allowed_in": "infrared", "gruneisen_parameter": -0.08, "slope_cm-1_per_GPa": -0.1, "kinetic_energy_and_motion": "O 81%"}, {"frequency_cm-1": 241, "symmetry": "B2g", "allowed_in": "Raman", "gruneisen_parameter": -0.3, "slope_cm-1_per_GPa": -0.5, "kinetic_energy_and_motion": "Mn 76%, O 24%"}, {"frequency_cm-1": 244, "symmetry": "Au", "allowed_in": "neither Raman nor infrared", "gruneisen_parameter": 0.2, "slope_cm-1_per_GPa": 0.3, "kinetic_energy_and_motion": "O 100%"}, {"frequency_cm-1": 259, "symmetry": "B2u", "allowed_in": "infrared", "gruneisen_parameter": 0.44, "slope_cm-1_per_GPa": 0.8, "kinetic_energy_and_motion": "O 85%"}, {"frequency_cm-1": 275, "symmetry": "B1g", "allowed_in": "Raman", "gruneisen_parameter": 0.37, "slope_cm-1_per_GPa": 0.7, "kinetic_energy_and_motion": "O 100%"}, {"frequency_cm-1": 279, "symmetry": "B1u", "allowed_in": "infrared", "gruneisen_parameter": 0.75, "slope_cm-1_per_GPa": 1.5, "kinetic_energy_and_motion": "Hf 39%, W 35%, O 17%"}, {"frequency_cm-1": 295, "symmetry": "B2g", "allowed_in": "Raman", "gruneisen_parameter": 0.04, "slope_cm-1_per_GPa": 0.1, "kinetic_energy_and_motion": "O 90%"}, {"frequency_cm-1": 313, "symmetry": "B3u", "allowed_in": "infrared", "gruneisen_parameter": 0.88, "slope_cm-1_per_GPa": 1.9, "kinetic_energy_and_motion": "Mn 65%"}, {"frequency_cm-1": 314, "symmetry": "B2u", "allowed_in": "infrared", "gruneisen_parameter": 0.15, "slope_cm-1_per_GPa": 0.3, "kinetic_energy_and_motion": "O 89%"}, {"frequency_cm-1": 361, "symmetry": "B1u", "allowed_in": "infrared", "gruneisen_parameter": 1.2, "slope_cm-1_per_GPa": 3.1, "kinetic_energy_and_motion": "O 69%, W 20%"}, {"frequency_cm-1": 389, "symmetry": "B2g", "allowed_in": "Raman", "gruneisen_parameter": -1.23, "slope_cm-1_per_GPa": -3.4, "kinetic_energy_and_motion": "O 93%; stretches Mn–O"}, {"frequency_cm-1": 391, "symmetry": "Ag", "allowed_in": "Raman", "gruneisen_parameter": 0.49, "slope_cm-1_per_GPa": 1.4, "kinetic_energy_and_motion": "Mn 98%"}, {"frequency_cm-1": 403, "symmetry": "B1g", "allowed_in": "Raman", "gruneisen_parameter": 0.55, "slope_cm-1_per_GPa": 1.6, "kinetic_energy_and_motion": "O 100%"}, {"frequency_cm-1": 456, "symmetry": "B2u", "allowed_in": "infrared", "gruneisen_parameter": 1.0, "slope_cm-1_per_GPa": 3.3, "kinetic_energy_and_motion": "O 96%"}, {"frequency_cm-1": 463, "symmetry": "B3u", "allowed_in": "infrared", "gruneisen_parameter": 0.41, "slope_cm-1_per_GPa": 1.4, "kinetic_energy_and_motion": "O 99%; stretches Mn–O and W–O"}, {"frequency_cm-1": 482, "symmetry": "B1u", "allowed_in": "infrared", "gruneisen_parameter": 0.69, "slope_cm-1_per_GPa": 2.4, "kinetic_energy_and_motion": "O 83%, Mn 16%; stretches Mn–O"}, {"frequency_cm-1": 487, "symmetry": "B3g", "allowed_in": "Raman", "gruneisen_parameter": 1.31, "slope_cm-1_per_GPa": 4.5, "kinetic_energy_and_motion": "O 100%"}, {"frequency_cm-1": 487, "symmetry": "B2g", "allowed_in": "Raman", "gruneisen_parameter": 0.58, "slope_cm-1_per_GPa": 2.0, "kinetic_energy_and_motion": "O 93%; stretches Mn–O"}, {"frequency_cm-1": 527, "symmetry": "B1u", "allowed_in": "infrared", "gruneisen_parameter": 0.65, "slope_cm-1_per_GPa": 2.4, "kinetic_energy_and_motion": "O 96%; stretches Mn–O"}, {"frequency_cm-1": 564, "symmetry": "B2u", "allowed_in": "infrared", "gruneisen_parameter": 0.84, "slope_cm-1_per_GPa": 3.4, "kinetic_energy_and_motion": "O 87%; stretches W–O"}, {"frequency_cm-1": 584, "symmetry": "B3u", "allowed_in": "infrared", "gruneisen_parameter": 0.9, "slope_cm-1_per_GPa": 3.8, "kinetic_energy_and_motion": "O 84%, Mn 16%; stretches Mn–O"}, {"frequency_cm-1": 603, "symmetry": "Ag", "allowed_in": "Raman", "gruneisen_parameter": 1.04, "slope_cm-1_per_GPa": 4.5, "kinetic_energy_and_motion": "O 100%; stretches W–O and Mn–O"}, {"frequency_cm-1": 621, "symmetry": "B3g", "allowed_in": "Raman", "gruneisen_parameter": 0.8, "slope_cm-1_per_GPa": 3.5, "kinetic_energy_and_motion": "O 100%; stretches W–O"}, {"frequency_cm-1": 635, "symmetry": "Ag", "allowed_in": "Raman", "gruneisen_parameter": 0.74, "slope_cm-1_per_GPa": 3.4, "kinetic_energy_and_motion": "O 100%; stretches Mn–O"}, {"frequency_cm-1": 663, "symmetry": "B1u", "allowed_in": "infrared", "gruneisen_parameter": 0.86, "slope_cm-1_per_GPa": 4.1, "kinetic_energy_and_motion": "O 94%; stretches Mn–O and W–O"}, {"frequency_cm-1": 774, "symmetry": "Ag", "allowed_in": "Raman", "gruneisen_parameter": 0.81, "slope_cm-1_per_GPa": 4.5, "kinetic_energy_and_motion": "O 99%; stretches Mn–O"}, {"frequency_cm-1": 815, "symmetry": "Ag", "allowed_in": "Raman", "gruneisen_parameter": 0.53, "slope_cm-1_per_GPa": 3.1, "kinetic_energy_and_motion": "O 99%; stretches W–O"}], "bulk_modulus_GPa": 140, "percent_change_of_axes_for_1_percent_of_volume": {"a": 0.23, "b": 0.67, "c": 0.1}}, "ground_state": {"method": "r²SCAN+U", "program": "dft", "energy_above_hull_meV_per_atom": 52, "magnetic_order": "antiferromagnetic"}, "notes_on_the_results": {"notes": ["A separate calculation of its harmonic spectrum, by frozen waves, found no imaginary mode at its own wavevectors."]}, "run_times": {"this_property": ["r²SCAN+U relaxation in a fixed cell, 7 runs (24 atoms, 144 k-points, spin-polarised): from 38 s (2 steps) to 82 s (5 steps) on 16 vCPUs (AMD EPYC), summing to 6.9 min.", "r²SCAN+U finite-difference Γ-point phonons with their ground state, 4 runs (24 atoms, spin-polarised): from 24 min (105 k-points) to 68 min (320 k-points) on 16 vCPUs (Intel Xeon), summing to 3.6 h.", "Together these used 59 vCPU-hours."]}}